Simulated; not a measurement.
{"formula": "PrPdP", "space_group": "P6_3/mmc", "property": "electric field gradients and quadrupole couplings", "method": {"name": "r²SCAN", "program": "our DFT code", "known_error": "In our tests on 74 crystals, 83 quadrupole couplings of various elements lay typically 10% from the measured ones, and within 25% four times in five, though small ones can be far off."}, "notes": ["The gradients are for atoms at rest. Vzz is the tensor's principal value of largest size.", "In our tests on five metals of lanthanides with 4f in the core, each relaxed in both codes, our DFT code's and VASP's gradients at atoms other than the lanthanide and Pt differed by up to a quarter, and small ones and their asymmetries by more.", "The remaining notes are on the crystal's structure and ground state.", "Pr is calculated as trivalent, with its 4f electrons held in the core, so their moment and levels are left out. Its PAW file is pslibrary's, regenerated with an added f projector that was set by agreement with VASP."], "structure": {"cell": {"a": 4.229, "c": 7.975}, "sites": [["Pr", "2a", 0, 0, 0], ["Pd", "2c", "1/3", "2/3", 0.25], ["P", "2d", "1/3", "2/3", 0.75]], "relaxed_in": "r²SCAN", "starting_structure": "a calculated one from the Materials Project"}, "values": {"sites": {"Pr": {"Vzz_1e21_V_per_m2": null}, "Pd": {"Vzz_1e21_V_per_m2": null}, "P": {"Vzz_1e21_V_per_m2": -2.97, "asymmetry": 0.0, "Vzz_axis": "along c"}}}, "ground_state": {"method": "r²SCAN", "program": "our DFT code", "energy_above_hull_meV_per_atom": 0, "magnetic_order_without_4f_moments": "none"}, "notes_on_the_results": {"notes": ["In 10²¹ V/m², Vzz comes out as −2.11 (asymmetry 0.00) at Pr. That isn't given as a value, since the 4f electrons are frozen as a round shell, which leaves out their own gradient.", "In 10²¹ V/m², Vzz comes out as +18.5 (asymmetry 0.00) at Pd. That isn't given as a value, since it's what is left of large parts that cancel, on which our codes have disagreed.", "By Löwdin's projections, P's p orbital along the axis of Vzz holds 1.41 electrons, and the two across it 1.29 each on average. These counts move charge from anions to cations, so they compare only between sites with like neighbours, and to about 0.03 electron. In our tests an imbalance of under 0.2 electron followed the gradient poorly."]}, "run_times": {"this_property": ["Our DFT code, r²SCAN single point with electric field gradients (6 atoms, 3,971 k-points): 8 s on 16 vCPUs (AMD EPYC).", "Our DFT code, r²SCAN single point with electric field gradients (6 atoms, 1,800 k-points): 17 s on 4 vCPUs (AMD EPYC).", "Our DFT code, r²SCAN single point (6 atoms, 1,008 k-points): 15 s on 4 vCPUs (AMD EPYC).", "Together these used 4.3 vCPU-minutes."]}}